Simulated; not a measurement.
{"formula": "ScMg3Rh4", "space_group": "R-3m", "property": "optical response and colour of a metal", "method": {"name": "r²SCAN", "program": "dft", "known_error": "In our tests on 21 metals, its reflectance near 633 nm missed the measured one by 4 percentage points in the median, but by 19 to 28 in copper, TiN and AuAl₂, and in an earlier test by 38 in VN."}, "notes": ["The spectrum is that of independent particles, without local fields or spin–orbit coupling. The free electrons' damping isn't calculated, but taken as 0.1 eV. The transitions between bands are smeared by 0.1 eV, and their lifetimes, which would smooth peaks and dips, are left out.", "A reflectance is a flat surface's at normal incidence, and the colour is that of its mirror reflection in daylight. They and ε are means over polarisations. The film is free-standing and has that mean ε, and the sunlight is AM1.5G. The sphere is far smaller than the wavelength, and a value for a range is a mean over photon energy.", "The lowest plasmon is taken as the first energy at which ε₁ rises through zero with an ε₂ under 2, or under 5 if that zero is sharp. The strongest peak of energy loss can lie far higher. Over 8 eV ε₁ often grazes zero, so the plasmon can be many eV wide, and another zero could have counted. Its energy hasn't been tested against measurement."], "structure": {"cell": {"a": 4.412, "c": 21.581}, "sites": [["Sc", "3a", 0, 0, 0], ["Mg", "3b", 0, 0, 0.5], ["Mg", "6c", 0, 0, 0.248], ["Rh", "6c", 0, 0, 0.1247], ["Rh", "6c", 0, 0, 0.3752]], "relaxed_in": "r²SCAN", "starting_structure": "a calculated one from the Alexandria database"}, "values": {"unscreened_plasma_energy_of_free_electrons_eV": 6.04, "least_unscreened_plasma_energy_over_polarisations_eV": 5.81, "polarisation_of_plasmon_and_onset": "none, as they are those of the mean ε", "lowest_plasmon_eV": 15.11, "interband_onset_eV": null, "reflectance_percent": {"450 nm": 49, "550 nm": 53, "633 nm": 56, "650 nm": 57}, "permittivity_at_633_nm": {"ε1": -4.7, "ε2": 14}, "interband_ε2": {"0.5 eV": 36, "0.75 eV": 40, "1 eV": 21, "1.25 eV": 13, "1.5 eV": 11, "2 eV": 13, "3 eV": 9.2, "5 eV": 7.5}, "plasmonic_quality_−ε1/ε2_at_633_nm": 0.33, "colour_CIELAB": {"L*": 78, "a*": -1, "b*": 4, "C*": 4}, "sunlight_absorbed_by_an_opaque_piece_percent": 36, "daylight_through_a_10_nm_film_percent": 31, "width_of_hyperbolic_range_eV": 0.0, "absorption_of_a_small_sphere_in_water_um2_per_um3": {"400 to 700 nm": 22, "700 to 1350 nm": 6.7}, "mean_interband_ε2_from_800_to_2500_nm": 24}, "ground_state": {"method": "r²SCAN", "program": "dft", "energy_above_hull_meV_per_atom": 0, "magnetic_order": "none"}, "notes_on_the_results": {"notes": ["The free electrons' plasma energy is 6.04 eV (6.2 across c and 5.8 along c). The mean ε₁ first rises through zero at 3.40 eV, but with an ε₂ of 8.6 that is too damped to count as a plasmon. The lowest zero that is sharp, or has little loss, is the plasmon at 15.11 eV.", "Up to 8 eV, the mean ε₂ of the transitions between bands has local peaks of 15 at 1.8 eV and 11 at 4.4 eV. It is already over 1 at 0.3 eV, the lowest energy that is looked at, so no onset is given. A clear window, in which it stays under 1 just above the plasmon, is looked for only where the plasmon lies under 5 eV.", "The absorption of a small sphere of it in water has no strong, clear peak between 0.5 and 5 eV, but rises to 70 μm² per μm³ by 5 eV. The sphere's plasmon needs ε₁ near −3.5 and a small ε₂.", "From 3.28 eV to 3.49 eV, ε₁ is negative for one polarisation and positive for another, and that is the widest of several such stretches. But to count as hyperbolic it has to be larger in size than ε₂ in both, and no such range is 0.05 eV wide. Within that stretch it comes nearest at 3.36 eV, where ε is −0.42 + 7.9i across c and 0.45 + 9.2i along c."]}, "run_times": {"this_property": ["r²SCAN single point with independent-particle optics (8 atoms, 500 k-points, 63 empty bands): 34 min on 4 vCPUs (AMD EPYC)."]}}